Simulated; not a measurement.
{"material": "amorphous SiO₂/largely crystalline HfO₂ with an oxide layer of 75% Gd and 25% In", "family": "dipole layers between amorphous silica and largely crystalline hafnia", "design": {"dopant": "Gd", "codopant": "In", "share": 25}, "added_cations_1e14_per_cm2": {"Gd": 5.44, "In": 1.81}, "method": "Learned potentials made this structure. NEP89 quenched the two films, and PET-MAD relaxed them, and then, with every mass set to 25 u, melted the middle of the stack at 5000 K, held it at 3200 K for 4.5 ps, cooled it to 1400 K in 9 ps and then to 100 K, and relaxed it. r²SCAN in VASP at 420 eV (PAW, Γ point, dipole correction) then relaxed it for up to 12 steps, towards 0.12 eV/Å. Atoms tagged 0 stayed where the potentials put them, and those tagged 2 moved as one body. A threshold shift is the vacuum step of a blank, which is the same stack with a layer of HfO₂, less this stack's. The learned potential is poor for open 4f shells, so it melted Y in place of Gd, and only the DFT relaxation tells the two apart. There Gd is trivalent, with its 4f electrons held in the core, so their levels are left out of the gap. Our DFT code has no PAW file of Eu, Gd or Yb with 4f in the core, so VASP calculated these cells. The undoped ones are our DFT code's.", "check_against_measurements": "This method missed its check: for six elements, differences between mean shifts were 0.32 V off, where 0.25 was allowed and predicting no change gives 0.44. That supports a large change's direction, and not its size. The other quantities are unchecked. Measured with Gd alone, in other stacks: about −0.35 V from a cap of unknown dose, though +0.11 V without the gate's silicon overlayer (Caraveo-Frescas et al., Applied Physics Letters, 2012). No measured shift was compared for In.", "limits": "There is no silicon channel, gate metal or fixed charge, and the layer was put at the interface by hand. The potentials have no explicit long-range electrostatics. PET-MAD's energies favour large dipoles more than r²SCAN's do, so it probably exaggerates differences between layers. The slab's free faces can set its gap. The melt's height is fixed by an assumed volume for each oxide, which the added thickness mostly repeats.", "note": "This is one small glass. Its step scatters from glass to glass by 0.6 to 1.2 V, depending on the layer, so only the mean of many is a prediction. A state's shares are of its weight inside VASP's PAW spheres, and another division would give other shares.", "zero_of_the_shifts": "The blank only adds HfO₂ to HfO₂, which should shift nothing, yet its vacuum step lies 0.26 ± 0.05 V from that of the stack with no layer, for an unknown cause. So the zero of these shifts is unsure by about that much, and those from the blank were mostly more negative than the measured ones.", "threshold_shift_of_all_cells_V": {"mean": -0.324, "standard_error": 0.075, "cells": 127, "mean_from_the_stack_with_no_layer": -0.064}, "r2SCAN": {"vacuum_step_hafnia_less_silica_eV": -0.405, "slab_gap_eV": 3.304, "highest_filled_state_shares": {"Si": 0.0, "O": 0.92, "Hf": 0.07, "Gd": 0.0, "In": 0.0}, "lowest_empty_state_shares": {"Si": 0.0, "O": 0.25, "Hf": 0.56, "Gd": 0.05, "In": 0.14}, "threshold_shift_V": -0.756, "largest_force_left_eV_per_angstrom": 0.088, "dopants": {"Gd": {"effective_coordination_number": 5.66, "oxygen_bond_angstrom": 2.335, "share_of_its_oxygens_on_Si": 0.31, "share_of_its_oxygens_on_Hf": 0.76}, "In": {"effective_coordination_number": 4.3, "oxygen_bond_angstrom": 2.102, "share_of_its_oxygens_on_Si": 0.33, "share_of_its_oxygens_on_Hf": 0.56}}, "Si_O_Si_bridges": 43, "oxygens_on_one_Si": 10, "O_O_bonds": 0}, "structure_from_the_learned_potentials": {"cell_angstrom": [10.5, 10.5, 30.0], "elements": "Si Si O O Si O Si O Si Si O O O O O O Si O O Si O O Si O O O O O Si O O O O Si O O Si Si O O Si O Si Si O O Si Si O O O O O O Si O O O O O O O Si O O Si O Si Si O O Si O O O O O O Hf O Hf O O O Hf O O O O O O O Hf O O Hf O O O Hf O Hf Hf Hf Hf O Hf O Hf Hf O Hf O O O O O Hf O O Hf Hf O O Hf Hf O O O O O O O O O Hf Hf O O O Hf O Hf Hf O Gd O O In O Gd O O O Gd O Gd O O O In Gd O Gd", "tags": "01010000111000011101111001001111111001100001110001010110001110011110111022211112211121111122122211112122122121122121211221212111121112221121111211111111111111111111", "positions_angstrom": [[4.026, 0.804, 6.441], [9.139, 3.901, 10.99], [7.85, 9.579, 5.595], [7.084, 7.008, 10.372], [6.425, 9.243, 6.353], [7.815, 1.216, 8.809], [9.622, 6.257, 6.27], [5.628, 2.714, 9.089], [5.323, 9.532, 12.832], [2.517, 2.746, 11.007], [3.581, 5.852, 11.726], [0.784, 2.546, 5.75], [5.471, 4.987, 5.802], [0.204, 5.222, 5.57], [9.85, 6.064, 7.889], [4.41, 6.993, 9.426], [6.937, 2.132, 9.81], [2.214, 10.017, 9.967], [6.724, 6.075, 7.862], [5.978, 6.402, 9.342], [10.244, 4.411, 9.936], [3.496, 3.787, 10.315], [1.492, 4.359, 13.478], [9.876, 7.841, 5.924], [8.093, 5.905, 5.761], [4.8, 8.535, 13.98], [2.8, 4.302, 5.69], [1.184, 4.244, 7.763], [7.828, 6.612, 11.801], [6.28, 1.374, 11.111], [1.762, 6.061, 9.492], [1.921, 1.93, 9.74], [9.584, 2.632, 11.901], [4.714, 3.969, 9.333], [5.724, 4.976, 10.073], [3.598, 0.368, 7.975], [8.024, 10.09, 8.719], [3.049, 6.618, 10.407], [6.742, 6.513, 13.0], [4.524, 2.376, 6.285], [1.084, 0.961, 6.054], [5.212, 10.276, 5.969], [9.383, 9.387, 6.165], [8.34, 9.367, 11.784], [0.259, 3.921, 14.523], [4.465, 9.515, 11.446], [1.238, 4.073, 6.151], [2.177, 0.593, 8.763], [4.113, 4.438, 7.942], [5.663, 3.262, 12.822], [6.049, 7.687, 5.954], [7.406, 9.548, 15.514], [2.629, 0.649, 5.573], [8.214, 9.555, 10.196], [9.697, 1.422, 12.981], [6.734, 9.429, 7.955], [9.28, 9.691, 7.77], [1.032, 0.646, 7.641], [7.868, 3.369, 10.175], [1.526, 3.56, 12.006], [2.384, 7.889, 11.162], [10.432, 10.447, 5.472], [4.257, 4.004, 6.385], [8.622, 2.642, 16.53], [8.67, 5.221, 11.812], [2.814, 9.42, 11.361], [9.376, 10.481, 12.308], [0.467, 5.274, 8.783], [5.212, 1.862, 12.251], [6.897, 9.441, 12.507], [2.327, 9.847, 12.854], [6.55, 6.152, 6.268], [5.45, 9.768, 23.716], [7.916, 8.349, 22.374], [2.9, 9.892, 23.829], [1.119, 4.698, 18.035], [0.122, 8.08, 15.013], [0.176, 1.239, 21.814], [10.338, 2.072, 15.65], [10.423, 9.92, 23.872], [9.752, 1.346, 23.519], [3.569, 1.811, 11.911], [0.145, 8.185, 21.796], [6.533, 2.982, 19.935], [9.519, 4.683, 23.386], [4.033, 6.839, 19.133], [6.609, 1.502, 17.827], [1.351, 3.083, 20.101], [9.293, 6.578, 19.94], [0.171, 4.746, 21.762], [3.011, 6.55, 23.757], [7.94, 4.497, 22.202], [5.53, 1.257, 19.531], [0.515, 3.008, 23.666], [8.385, 6.375, 23.847], [6.671, 9.954, 22.146], [1.339, 9.949, 20.214], [10.069, 0.228, 16.314], [5.332, 5.028, 21.744], [2.364, 6.39, 18.134], [5.48, 1.293, 21.91], [5.403, 8.311, 19.442], [4.155, 8.232, 23.268], [1.845, 3.004, 22.14], [9.229, 8.953, 16.129], [2.668, 8.259, 21.853], [1.556, 9.955, 22.223], [2.707, 9.908, 15.724], [4.207, 1.046, 23.52], [10.493, 1.09, 19.782], [1.329, 6.372, 20.006], [9.577, 8.024, 23.424], [0.325, 6.435, 23.728], [5.305, 8.304, 21.578], [2.745, 4.797, 21.913], [6.517, 10.033, 20.128], [5.732, 1.736, 24.528], [10.366, 4.795, 19.674], [8.351, 6.808, 15.959], [8.602, 2.955, 24.228], [6.881, 6.324, 22.33], [4.005, 4.042, 15.731], [7.99, 0.865, 22.798], [9.099, 4.919, 18.036], [4.274, 4.933, 23.422], [7.89, 6.553, 18.327], [1.998, 2.513, 16.206], [3.953, 2.499, 19.256], [3.629, 4.557, 17.668], [3.431, 3.01, 23.591], [1.307, 1.162, 18.249], [6.683, 6.659, 20.076], [5.202, 0.64, 13.407], [5.503, 6.762, 23.704], [2.685, 1.141, 21.999], [1.638, 6.459, 22.159], [7.783, 3.232, 18.292], [9.347, 10.053, 19.701], [5.963, 4.288, 24.208], [9.36, 2.818, 19.528], [2.287, 2.964, 18.26], [4.307, 10.008, 18.796], [10.452, 8.344, 19.633], [6.792, 2.802, 23.288], [2.155, 6.521, 16.139], [5.126, 4.745, 19.568], [8.853, 7.852, 12.077], [6.596, 4.857, 17.965], [5.11, 5.226, 12.842], [6.307, 7.793, 17.677], [2.233, 8.059, 14.388], [1.445, 8.236, 18.175], [5.059, 5.533, 14.962], [4.872, 2.314, 15.588], [6.924, 1.251, 15.643], [9.265, 8.124, 17.945], [2.859, 1.102, 14.408], [0.636, 1.386, 13.794], [8.697, 1.685, 14.225], [2.929, 3.81, 14.055], [2.491, 9.986, 17.802], [6.347, 7.443, 15.357], [1.32, 5.959, 13.597], [10.464, 5.933, 15.553]]}, "structure_after_r2SCAN": {"cell_angstrom": [10.5, 10.5, 30.0], "elements": "Si Si O O Si O Si O Si Si O O O O O O Si O O Si O O Si O O O O O Si O O O O Si O O Si Si O O Si O Si Si O O Si Si O O O O O O Si O O O O O O O Si O O Si O Si Si O O Si O O O O O O Hf O Hf O O O Hf O O O O O O O Hf O O Hf O O O Hf O Hf Hf Hf Hf O Hf O Hf Hf O Hf O O O O O Hf O O Hf Hf O O Hf Hf O O O O O O O O O Hf Hf O O O Hf O Hf Hf O Gd O O In O Gd O O O Gd O Gd O O O In Gd O Gd", "tags": "01010000111000011101111001001111111001100001110001010110001110011110111022211112211121111122122211112122122121122121211221212111121112221121111211111111111111111111", "positions_angstrom": [[4.026, 0.804, 6.441], [9.138, 3.868, 10.945], [7.85, 9.579, 5.595], [7.117, 6.979, 10.32], [6.425, 9.243, 6.353], [7.815, 1.216, 8.809], [9.622, 6.257, 6.27], [5.628, 2.714, 9.089], [5.277, 9.481, 12.671], [2.516, 2.726, 10.98], [3.527, 5.836, 11.681], [0.784, 2.546, 5.75], [5.471, 4.987, 5.802], [0.204, 5.222, 5.57], [9.85, 6.064, 7.889], [4.404, 7.002, 9.412], [6.948, 2.142, 9.789], [2.135, 9.944, 9.876], [6.724, 6.075, 7.862], [5.971, 6.402, 9.33], [10.257, 4.406, 9.926], [3.474, 3.784, 10.287], [1.419, 4.314, 13.377], [9.876, 7.841, 5.924], [8.093, 5.905, 5.761], [4.659, 8.481, 13.756], [2.8, 4.302, 5.69], [1.184, 4.244, 7.763], [7.821, 6.553, 11.761], [6.322, 1.326, 11.059], [1.75, 6.089, 9.452], [1.93, 1.899, 9.726], [9.567, 2.537, 11.764], [4.706, 3.961, 9.33], [5.696, 4.982, 10.077], [3.598, 0.368, 7.975], [8.024, 10.09, 8.719], [3.027, 6.62, 10.374], [6.685, 6.444, 12.903], [4.524, 2.376, 6.285], [1.084, 0.961, 6.054], [5.212, 10.276, 5.969], [9.383, 9.387, 6.165], [8.333, 9.298, 11.743], [0.249, 3.812, 14.457], [4.423, 9.544, 11.28], [1.238, 4.073, 6.151], [2.177, 0.593, 8.763], [4.113, 4.438, 7.942], [5.716, 3.215, 12.715], [6.049, 7.687, 5.954], [7.261, 9.466, 15.202], [2.629, 0.649, 5.573], [8.266, 9.516, 10.161], [9.678, 1.389, 12.914], [6.734, 9.429, 7.955], [9.28, 9.691, 7.77], [1.032, 0.646, 7.641], [7.858, 3.407, 10.1], [1.465, 3.484, 11.932], [2.358, 7.872, 11.17], [10.432, 10.447, 5.472], [4.257, 4.004, 6.385], [8.641, 2.578, 16.434], [8.666, 5.163, 11.8], [2.778, 9.417, 11.264], [9.33, 10.414, 12.323], [0.467, 5.274, 8.783], [5.234, 1.814, 12.176], [6.839, 9.325, 12.348], [2.275, 9.904, 12.71], [6.55, 6.152, 6.268], [5.289, 9.79, 23.362], [7.755, 8.371, 22.019], [2.739, 9.914, 23.475], [0.903, 4.737, 17.688], [-0.048, 7.941, 14.812], [0.032, 1.245, 21.478], [10.328, 1.94, 15.622], [10.262, 9.942, 23.518], [9.591, 1.368, 23.165], [3.595, 1.801, 11.847], [0.008, 8.234, 21.452], [6.318, 3.002, 19.622], [9.358, 4.705, 23.032], [3.844, 6.933, 18.825], [6.49, 1.505, 17.573], [1.15, 3.074, 19.78], [9.128, 6.595, 19.659], [0.024, 4.763, 21.432], [2.85, 6.572, 23.402], [7.779, 4.519, 21.848], [5.356, 1.257, 19.227], [0.354, 3.03, 23.311], [8.224, 6.397, 23.493], [6.51, 9.976, 21.792], [1.188, 10.064, 19.78], [9.843, 0.085, 16.004], [5.191, 5.038, 21.427], [2.2, 6.423, 17.864], [5.318, 1.315, 21.556], [5.224, 8.369, 19.134], [3.994, 8.254, 22.913], [1.684, 3.026, 21.786], [9.038, 8.83, 15.846], [2.506, 8.281, 21.499], [1.395, 9.977, 21.868], [2.516, 9.86, 15.601], [4.046, 1.068, 23.166], [10.236, 1.164, 19.463], [1.162, 6.353, 19.701], [9.416, 8.046, 23.07], [0.164, 6.457, 23.374], [5.145, 8.343, 21.239], [2.584, 4.819, 21.558], [6.36, 10.054, 19.788], [5.571, 1.758, 24.173], [10.185, 4.818, 19.377], [8.187, 6.754, 15.811], [8.441, 2.977, 23.874], [6.72, 6.346, 21.975], [3.918, 3.96, 15.594], [7.829, 0.887, 22.444], [8.911, 4.93, 17.783], [4.113, 4.955, 23.067], [7.712, 6.566, 18.047], [2.112, 2.55, 15.994], [3.723, 2.375, 18.893], [3.435, 4.586, 17.494], [3.27, 3.032, 23.236], [0.842, 1.342, 17.737], [6.498, 6.66, 19.773], [5.221, 0.569, 13.295], [5.342, 6.784, 23.349], [2.524, 1.163, 21.644], [1.477, 6.481, 21.804], [7.606, 3.246, 18.031], [9.162, 10.089, 19.502], [5.802, 4.31, 23.853], [9.129, 2.88, 19.344], [2.108, 3.012, 17.985], [4.109, 10.024, 18.54], [10.223, 8.371, 19.33], [6.631, 2.824, 22.934], [2.074, 6.518, 15.896], [4.96, 4.812, 19.262], [8.85, 7.788, 12.048], [6.427, 4.859, 17.626], [5.047, 5.139, 12.755], [6.129, 7.801, 17.418], [2.037, 7.961, 14.119], [1.177, 8.212, 17.884], [4.974, 5.449, 14.844], [4.817, 2.27, 15.354], [6.882, 1.172, 15.399], [8.986, 8.199, 17.733], [2.862, 1.028, 14.296], [0.603, 1.338, 13.729], [8.662, 1.741, 14.109], [2.922, 3.9, 13.879], [2.21, 10.031, 17.664], [6.145, 7.382, 15.159], [1.118, 5.891, 13.409], [10.32, 5.791, 15.476]]}, "run_times": ["melt and quench of 2 cells with the learned potential PET-MAD, 64 runs (164 atoms): 2,525 to 8,018 s each on 4 vCPUs (AMD EPYC, Intel Xeon).", "r²SCAN relaxation in VASP, 128 runs (164 atoms): 1,011 to 12,956 s each on 16 vCPUs (AMD EPYC, Intel Xeon).", "HSE06 single point in VASP, 4 runs (164 atoms): 1,352 to 2,880 s each on 16 vCPUs (AMD EPYC)."]}